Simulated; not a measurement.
{"formula": "CuNi2AsO6", "space_group": "R3", "property": "band gap and magnetic moments under pressure", "method": {"name": "r²SCAN+U (U = 2.4 eV on Ni), from cells of slightly less and more volume with the shape and atoms relaxed, at 0 K", "program": "dft", "known_error": "In our tests of r²SCAN on nine mostly stiff crystals without moments, the gap's dE/d ln V was on average 1.0 eV from the measured one and its dE/dP 7 meV per GPa, though a soft crystal's error per GPa can be many times that, and those tests say nothing of a magnet's slopes."}, "notes": ["The remaining notes are on the crystal's structure and ground state.", "r²SCAN binds monovalent Cu in oxides too weakly against divalent Cu and the metal, by about 0.1 eV for each Cu atom in our test against measurement. So it makes Cu₂O unstable against CuO and Cu, though the real one is stable.", "r²SCAN+U can choose the wrong magnetic order, or give one to a crystal that really has none."], "caution": "Some of these results are doubtful; see the notes after them.", "values": {"gap_slope_with_pressure_meV_per_GPa": 3.0, "gap_slope_with_log_volume_eV": -0.58, "least_direct_gap_slope_with_log_volume_eV": -0.58, "log_moment_slope_with_log_volume": 0.14, "hydrostatic_bulk_modulus_GPa": 196}, "structure": {"cell": {"a": 4.969, "c": 13.418}, "sites": [["Cu", "3a", 0, 0, 0], ["Ni", "3a", 0, 0, 0.2027], ["Ni", "3a", 0, 0, 0.7102], ["As", "3a", 0, 0, 0.5066], ["O", "9b", 0.0107, 0.7124, 0.5994], ["O", "9b", 0.0356, 0.3349, 0.1075]], "relaxed_in": "r²SCAN+U (U = 2.4 eV on Ni)", "starting_structure": "a calculated one from the Alexandria database"}, "ground_state": {"method": "r²SCAN+U", "program": "dft", "energy_above_hull_meV_per_atom": 72, "band_gap_eV": 0.48, "magnetic_order": "antiferromagnetic"}, "notes_on_the_results": {"notes": ["With 2% less and more volume (steps of 0.02 in ln V), and the shape and atoms relaxed, in the same magnetic order, the pressure changes by +4.12 and −3.72 GPa, which is a bulk modulus of 196 GPa. Each 1% of volume changes a by 0.29% and c by 0.41%.", "The r²SCAN+U gap changes by +12 meV when squeezed and by −11 meV when stretched, so dE/d ln V is −0.58 eV and dE/dP is 3.0 meV per GPa.", "The least direct gap changes by +12 meV when squeezed and by −11 meV when stretched, so its dE/d ln V is −0.58 eV and its dE/dP is 2.9 meV per GPa.", "The integral of the spin density's size, which is 0.54 μB per atom, changes by −0.26% when squeezed and by +0.29% when stretched, so d ln m/d ln V is 0.14.", "A slope of under 1 eV in the volume is within the method's error, so even its sign is unsure.", "The remaining notes are on the crystal's structure and ground state.", "The crystal's relaxation began in space group P1 with 10 atoms in the primitive cell, and ended within 0.03 Å of the higher symmetry of space group R3.", "The crystal has moments on Cu, which has no U, and in our tests on such compounds the gap in r²SCAN+U was typically a third of HSE06's."]}, "run_times": {"this_property": ["r²SCAN+U relaxation in a fixed cell, 5 runs (20 atoms, 242 k-points, spin-polarised): from 33 s (2 steps) to 67 s (4 steps) on 16 vCPUs (Intel Xeon), summing to 4.2 min.", "r²SCAN+U single point with band energies, 3 runs (20 atoms, 242 k-points, bands at 37 k-points, spin-polarised): 37 s each on 16 vCPUs (Intel Xeon), summing to 1.9 min.", "Together these used 97 vCPU-minutes."]}}